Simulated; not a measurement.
{"formula": "MgIn14Bi", "space_group": "Amm2", "property": "plasma frequency and Fermi velocity", "method": {"name": "r²SCAN", "program": "The DFT code and BoltzTraP2 26.3.1", "known_error": "In our tests on 28 metals, its plasma frequencies missed the measured ones by 13% in the median and were mostly too high, most of all in the magnets Fe and FeSn, at 1.7 and 2.6 times the measured."}, "notes": ["BoltzTraP2 interpolated the bands from 4368 irreducible k-points. The sums over the Fermi surface are at 300 K, without spin–orbit coupling. The plasma frequency is Drude's, unscreened. All electrons are taken to have one mean free path λ, which isn't calculated. Correlations that make electrons heavier are left out."], "caution": "The crystal's structure or ground state is in some doubt; see the notes after the results.", "values": {"plasma_frequency_eV": 5.85, "rms_fermi_velocity_1e5_m_per_s": 9.5, "resistivity_times_mean_free_path_1e-16_ohm_m2": 14.6, "lowest_plasma_frequency_eV": 5.27, "highest_plasma_frequency_eV": 6.44, "resistivity_times_mean_free_path_along_best_axis_1e-16_ohm_m2": 12.2, "resistivity_times_mean_free_path_along_worst_axis_1e-16_ohm_m2": 17.4}, "structure": {"cell": {"a": 10.904, "b": 6.392, "c": 12.156}, "sites": [["Mg", "2a", 0, 0, 0], ["In", "2b", 0.5, 0, 0.1721], ["In", "2b", 0.5, 0, 0.7018], ["In", "4c", 0.2415, 0, 0.8451], ["In", "4c", 0.267, 0, 0.3328], ["In", "4d", 0, 0.2557, 0.2337], ["In", "4e", 0.5, 0.2516, 0.9419], ["In", "8f", 0.2461, 0.2528, 0.09], ["Bi", "2a", 0, 0, 0.4593]], "relaxed_in": "r²SCAN", "starting_structure": "a calculated one from the Alexandria database"}, "ground_state": {"method": "r²SCAN", "program": "dft", "energy_above_hull_meV_per_atom": 53, "magnetic_order": "none"}, "notes_on_the_results": {"notes": ["The plasma frequency is 6.44 eV along b, 5.77 along a and 5.27 along c, with a root mean square of 5.85. On their own k-mesh, these sums have 0.38 states per eV and atom at the Fermi level.", "The resistivity times λ is 12.2 × 10⁻¹⁶ Ω m² along b, 15.0 along a and 17.4 along c, with a harmonic mean of 14.6.", "The remaining notes are on the crystal's structure and ground state.", "The crystal's relaxation moved far from the starting structure."]}, "run_times": {"this_property": ["r²SCAN single point with band energies, 14 runs (16 atoms, 120 k-points): from 16 s (bands at 40 k-points) to 2.9 min (bands at 1,456 k-points) on 16 vCPUs (AMD EPYC), summing to 23 min.", "BoltzTraP2, band interpolation and Boltzmann transport, 5 runs (16 atoms): from 6 s (10 bands, 40 irreducible k-points) to 31 s (11 bands, 1,576 irreducible k-points) on 4 vCPUs (AMD EPYC), summing to 76 s.", "BoltzTraP2, band interpolation and Boltzmann transport (16 atoms, 11 bands, 4,368 irreducible k-points): 1.9 min on 32 vCPUs (AMD EPYC).", "Together these used 7.2 vCPU-hours."]}}